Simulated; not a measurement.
{"formula": "KTlSO4", "space_group": "P2_1/m", "property": "refractive index and optical absorption", "method": {"name": "r²SCAN by independent particles, moved to HSE06's gap, without excitons, local fields, phonons or spin–orbit coupling", "program": "dft", "known_error": "In our tests on 54 crystals with direct gaps over 1.2 eV, it missed the refractive index measured below the gap by 3% on average, while Abbe numbers were about a quarter too high, and absorption near the edge was often only half the measured."}, "notes": ["If p, d or f levels of Tl form a band edge, spin–orbit coupling mixes them, which can brighten a weak or forbidden transition, though not one that parity forbids, and can shrink the spread between polarisations.", "The onsets share the error of HSE06's gap. In our tests on 56 compounds of Tl, Pb or Bi, HSE06 without spin–orbit coupling missed the measured gap by 0.5 eV on average, and was usually too wide.", "Coordinates of k are in the reciprocal axes of the conventional cell.", "The remaining notes are on the crystal's structure and ground state.", "The gap in r²SCAN is typically 20 to 30% too narrow, by our tests.", "With spin–orbit coupling a gap in r²SCAN is usually too narrow, so it needn't be nearer the real one than the gap without."], "caution": "Some of these results are doubtful; see the notes after them.", "values": {"refractive_index_at_long_wavelengths": 1.69, "electronic_permittivity": 2.84, "refractive_index_at_589_nm": 1.71, "refractive_index_at_589_nm_by_polarisation": {"at 31° from a": 1.7, "at 13° from c": 1.71, "along b": 1.72}, "birefringence_at_long_wavelengths": 0.015, "birefringence_at_589_nm": 0.017, "abbe_number": 41, "onset_of_direct_absorption_at_1_per_μm_eV": 5.93, "onset_above_band_gap_eV": 0.05, "onset_of_direct_absorption_at_10_per_μm_eV": 6.16, "direct_absorption_at_589_nm_per_μm": 0, "efficiency_of_an_ideal_solar_cell_0.5_μm_thick_by_direct_absorption_percent": 0.0}, "structure": {"cell": {"a": 5.721, "b": 5.734, "c": 8.055, "beta": 107.88}, "sites": [["K", "2e", 0.2061, 0.25, 0.0112], ["Tl", "2e", 0.319, 0.25, 0.5633], ["S", "2e", 0.8035, 0.25, 0.2214], ["O", "2e", 0.5995, 0.25, 0.2984], ["O", "2e", 0.7056, 0.25, 0.0278], ["O", "4f", 0.0404, 0.5389, 0.7208]], "relaxed_in": "r²SCAN", "starting_structure": "a calculated one from the Alexandria database"}, "ground_state": {"method": "r²SCAN", "program": "dft", "energy_above_hull_meV_per_atom": 21, "magnetic_order": "none"}, "notes_on_the_results": {"notes": ["Every transition is moved up by 0.85 eV, which makes the least direct gap 5.89 eV, as in HSE06. That is also its band gap, to within 0.02 eV.", "The transition across r²SCAN's least direct gap, at a point near k = (0.49, 0.35, 0), is weak: its Kane energy 2|p|²/m is 0.41 eV, as a mean over polarisations. The first transition at that point whose mean Kane energy is 1 eV or more lies 0.68 eV higher.", "Some polarisation reaches 1 per μm at 5.89 eV, and at 6.05 eV all of them do, a spread of 0.16 eV. The first polarisation lies along b and the last at 4° from c, 90° apart.", "Up to 13 eV, the mean ε₂, smoothed by 0.1 eV, has peaks of 4.0 at 6.9 eV, 2.2 at 9.3 eV and 2.3 at 11.3 eV.", "Spin–orbit coupling, which is left out, narrows the least direct gap by 0.29 eV, and may move the onsets by as much."]}, "run_times": {"this_property": ["HSE06 single point with band energies (14 atoms, 24 k-points, bands at 8 k-points): 19 s on 16 vCPUs (Intel Xeon).", "r²SCAN single point with independent-particle optics (14 atoms, 72 k-points, 36-point k-mesh for the optics, 103 bands, k·p interpolation between the k-points): 74 s on 4 vCPUs (Intel Xeon).", "r²SCAN single point with independent-particle optics (14 atoms, 72 k-points, 1 k-point for the optics, 31 empty bands): 32 s on 4 vCPUs (Intel Xeon).", "Together these used 12 vCPU-minutes."]}}